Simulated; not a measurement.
{"formula": "Mg4GaSn5", "space_group": "P4/mmm", "property": "relaxed structure and formation energy", "method": {"name": "r²SCAN", "program": "dft", "known_error": "On alloys and other crystals with few anions or none in our tests, it missed measured formation enthalpies by 0.05 eV per atom and volumes by 1.5% on average. Its competing phases and elements may have used any of our builds. Put on one zero, their energies agreed within 0.13 meV per atom in nine of ten, but about one magnetic run in fifty ended in another state."}, "notes": ["A learned potential took the relaxation's first steps, and DFT finished it. No distortion of lower symmetry was looked for, except any that an order of spins or orbitals brings, so the crystal may be unstable against one.", "The values with spin–orbit coupling rest on a further run, with no atom moved. All the others leave it out.", "The hull is built from a list of measured and predicted phases of these elements, in the same method. Most of those were relaxed by a learned potential and then loosely by DFT, which in a few left the potential's cell as it was.", "The states at the Fermi level are averaged over about 0.1 eV.", "A label such as Mg1 counts that element's sites, in the structure's order.", "The formation energy is relative to hcp Mg, α-Ga and grey Sn.", "Our list of phases has no other structure of this formula, so none was compared.", "r²SCAN puts grey tin, the reference for Sn, about 0.1 eV per atom too far below white tin, the metal (against the real difference in Mehl et al., arXiv:2010.07168). So a metal's formation energy can be about 0.1 eV too high for each Sn atom, as our fit to measured intermetallics also finds, with a wide scatter. That changes its energy above the hull only where elemental Sn is a competing phase."], "values": {"formation_energy_eV_per_atom": -0.015, "energy_above_hull_meV_per_atom": 145, "cohesive_energy_eV_per_atom": 2.61, "band_gap_eV": 0.0, "states_at_fermi_level_per_eV_per_atom": 0.37, "unenhanced_sommerfeld_coefficient_mJ_per_K2_per_mol_of_atoms": 0.87, "density_g_per_cm3": 5.39, "volume_Å3_per_atom": 23.42, "magnetic_order": "none", "formation_energy_with_spin_orbit_eV_per_atom": -0.013, "band_gap_with_spin_orbit_eV": 0.0, "states_at_fermi_level_with_spin_orbit_per_eV_per_atom": 0.37, "dimensions_of_bonding": 3, "is_polar": false, "nearest_neighbours_Å": {"Ga–Sn": 3.11, "Mg–Sn": 3.16}, "neighbours": {"Mg1": "8 Sn (4 at 3.16 and 4 at 3.18 Å) and 4 Mg at 3.35 Å", "Mg2": "8 Sn at 3.17 Å and 4 Mg at 3.35 Å", "Ga": "8 Sn at 3.11 Å", "Sn1": "8 Mg at 3.17 Å and 4 Sn at 3.35 Å [cuboctahedron]", "Sn2": "4 Ga at 3.11 Å, 4 Mg at 3.18 Å and 4 Sn at 3.35 Å [cuboctahedron]", "Sn3": "8 Mg (4 at 3.16 and 4 at 3.17 Å) and 4 Sn at 3.35 Å [cuboctahedron]"}, "shortest_distances_of_other_pairs_Å": {"Ga–Ga": 3.35}, "lowest_mixture_of_other_formulas": [{"formula": "Mg2Sn", "space_group": "Fm-3m", "share_of_atoms": 0.54, "formation_energy_eV_per_atom": -0.26, "structure_is_from": "the Materials Project"}, {"formula": "Sn", "share_of_atoms": 0.32}, {"formula": "Mg2Ga5", "space_group": "I4/mmm", "share_of_atoms": 0.14, "formation_energy_eV_per_atom": -0.137, "structure_is_from": "the Materials Project"}], "energy_above_that_mixture_meV_per_atom": 145}, "structure": {"cell": {"a": 3.353, "c": 20.829}, "sites": [["Mg", "2g", 0, 0, 0.1979], ["Mg", "2g", 0, 0, 0.3993], ["Ga", "1a", 0, 0, 0], ["Sn", "1d", 0.5, 0.5, 0.5], ["Sn", "2h", 0.5, 0.5, 0.0965], ["Sn", "2h", 0.5, 0.5, 0.2981]], "relaxed_in": "r²SCAN", "before_relaxation": {"source": "a calculated one from the Alexandria database", "space_group": "P4/mmm", "cell": {"a": 3.396, "c": 20.893}, "sites": [["Mg", "2g", 0, 0, 0.1987], ["Mg", "2g", 0, 0, 0.3994], ["Ga", "1a", 0, 0, 0], ["Sn", "1d", 0.5, 0.5, 0.5], ["Sn", "2h", 0.5, 0.5, 0.0988], ["Sn", "2h", 0.5, 0.5, 0.2988]]}}, "notes_on_the_results": {"notes": ["No moments survive from a start with parallel spins."]}, "run_times": {"relaxation_and_ground_state": ["The learned potential PET-MAD, first guess at the structure, which DFT may not use (10 atoms): 15 s on 4 vCPUs (AMD EPYC).", "r²SCAN single point, 3 runs (10 atoms): from 7 s (128 k-points, light settings) to 17 s (128 k-points, spin-polarised, light settings) on 4 vCPUs, summing to 36 s.", "r²SCAN relaxation, 2 runs (10 atoms): 10 s (162 k-points, 7 steps) and 22 s (484 k-points, 9 steps) on 16 vCPUs (AMD EPYC).", "r²SCAN single point with band energies (10 atoms, 196 k-points, bands at 120 k-points): 6 s on 16 vCPUs (AMD EPYC).", "r²SCAN single point with density of states (10 atoms, 98 k-points, 784-point k-mesh for the density of states): 17 s on 4 vCPUs (AMD EPYC).", "r²SCAN+SOC single point with density of states (10 atoms, 98 k-points, 784-point k-mesh for the density of states): 23 s on 16 vCPUs (AMD EPYC).", "Together these used 21 vCPU-minutes."]}}